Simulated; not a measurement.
{"formula": "Ca8Au2Zn", "space_group": "Cm", "property": "Mössbauer parameters", "of": {"nucleus": "197Au"}, "method": {"name": "r²SCAN", "program": "dft", "known_error": "Those of linear gold(I) were 11 to 38% too small, and those of square-planar gold(III) up to 1.9 mm/s off, most of all where the measured one is near zero."}, "notes": ["Spin–orbit coupling is left out, which can move the gradients at and beside Au. In our tests it moved some heavy elements' by next to nothing, and Bi's in Bi₂Se₃ by over half.", "The line was fitted to shifts from −1.47 to +2.45 mm/s, so one outside that range may be further off."], "structure": {"cell": {"a": 9.222, "b": 13.401, "c": 6.006, "beta": 105.44}, "sites": [["Ca", "2a", 0, 0, 0], ["Ca", "2a", 0.2636, 0, 0.6179], ["Ca", "4b", 0.1291, 0.2683, 0.8059], ["Ca", "4b", 0.3296, 0.369, 0.3932], ["Ca", "4b", 0.4314, 0.1316, 0.2087], ["Au", "4b", 0.1325, 0.1853, 0.3109], ["Zn", "2a", 0.6319, 0, 0.9323]], "relaxed_in": "r²SCAN", "starting_structure": "a calculated one from the Alexandria database"}, "values": {"sites": {"Au": {"isomer_shift_mm_per_s": null, "quadrupole_splitting_mm_per_s": -0.86, "Vzz_1e21_V_per_m2": -7.48, "asymmetry": 0.73, "Vzz_axis": "towards a neighbouring Ca"}}}, "ground_state": {"method": "r²SCAN", "program": "dft", "energy_above_hull_meV_per_atom": 68, "magnetic_order": "none"}, "notes_on_the_results": {"notes": ["The parameters are for atoms at rest. Velocities are for the γ ray of 77.3 keV. The splitting has the sign of eQVzz, for the ground level's tabulated quadrupole moment Q of +547 mb (Stone, IAEA, INDC(NDS)-0833, 2021).", "At Au the isomer shift comes out as +7.00 mm/s.", "By Löwdin's projections in the DFT code, Au's d orbitals hold 9.67 electrons, and dxy + dx²−y² − (dxz + dyz)/2 − dz² is −0.01, with z along the axis of Vzz. These counts move charge from anions to cations, so they compare only between sites with like neighbours, and to about 0.03 electron. A positive imbalance makes Vzz more positive, but uneven p orbitals, which aren't counted, often outweigh it.", "The isomer shift is against a source in Pt, from the density at the nucleus by a straight line that is fitted to the measured shifts of 12 sites. It misses those by nearly a fifth of their range, so the shift isn't given as a value."]}, "run_times": {"this_property": ["r²SCAN single point with electric field gradients (11 atoms, 588 k-points): 6.3 min on 4 vCPUs (Intel Xeon).", "r²SCAN single point with electric field gradients on a coarser k-mesh as a check (11 atoms, 288 k-points): 2.6 min on 4 vCPUs (Intel Xeon).", "r²SCAN single point (11 atoms, 288 k-points): 35 s on 16 vCPUs (AMD EPYC).", "Together these used 45 vCPU-minutes."]}}